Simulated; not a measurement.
{"formula": "Tl2Sr3Cl8", "space_group": "C2/m", "property": "effective masses", "method": {"name": "r²SCAN+rVV10 without spin–orbit coupling or phonons, as the bare bands' conductivity masses, averaged over each edge's carriers at 300 K", "program": "The DFT code and BoltzTraP2 26.3.1"}, "notes": ["A carrier's mass is the harmonic mean over directions.", "The distance to the next band is the least at one k-point, among the states within 0.1 eV of the edge.", "Spin–orbit coupling on its heavy atoms can change the masses markedly.", "Coordinates of k are in the reciprocal axes of the conventional cell.", "The remaining notes are on the crystal's structure and ground state.", "Without spin–orbit coupling, the gap in r²SCAN+rVV10 of a halide of Tl or Pb is typically about 10% too narrow.", "With spin–orbit coupling a gap in r²SCAN+rVV10 is usually too narrow, so it needn't be nearer the real one than the gap without."], "caution": "Some of these results are doubtful; see the notes after them.", "values": {"electron_mass_mₑ": 0.63, "electron_masses_by_direction_mₑ": {"along b": 0.53, "at 23° from the normal to the ab plane": 0.63, "along [10−1]": 0.78}, "electron_density_of_states_mass_mₑ": 0.61, "effective_density_of_conduction_states_at_300_K_per_cm3": 1.2e+19, "conduction_bottom_at": "zone-boundary point k = (1, 0, 0)", "distance_to_the_next_conduction_band_eV": 0.52, "hole_mass_mₑ": 3.0, "hole_masses_by_direction_mₑ": {"along a": 1.6, "normal to the ab plane": 5.0, "along b": 5.5}, "hole_density_of_states_mass_mₑ": 4.8, "effective_density_of_valence_states_at_300_K_per_cm3": 2.6e+20, "valence_top_at": "near k = (0.24, 0, 0.28)", "distance_to_the_next_valence_band_eV": 0.09}, "structure": {"cell": {"a": 15.133, "b": 8.696, "c": 7.401, "beta": 110.43}, "sites": [["Tl", "4i", 0.2757, 0, 0.8445], ["Sr", "2a", 0, 0, 0], ["Sr", "4h", 0, 0.2592, 0.5], ["Cl", "4i", 0.1042, 0, 0.413], ["Cl", "4i", 0.3841, 0, 0.5529], ["Cl", "8j", 0.113, 0.2257, 0.9005]], "relaxed_in": "r²SCAN+rVV10", "starting_structure": "a calculated one from the Alexandria database"}, "ground_state": {"method": "r²SCAN+rVV10", "program": "dft", "energy_above_hull_meV_per_atom": 99, "magnetic_order": "none"}, "notes_on_the_results": {"on_the_method": {"known_error": "We have no test on bands as narrow as its holes', whose masses depend strongly on the functional, and whose real carriers often hop as small polarons."}}, "run_times": {"this_property": ["r²SCAN+rVV10 single point with band energies, 5 runs (13 atoms, 24 k-points): from 8 s (bands at 40 k-points) to 28 s (bands at 320 k-points) on 16 vCPUs (Intel Xeon), summing to 1.8 min.", "r²SCAN+rVV10 single point with band energies (13 atoms, 24 k-points, bands at 1 k-point): 6 s on 4 vCPUs (Intel Xeon).", "BoltzTraP2, band interpolation and Boltzmann transport (13 atoms, 3 bands, 537 irreducible k-points): 4 s on 4 vCPUs (Intel Xeon).", "Together these used 29 vCPU-minutes."]}}